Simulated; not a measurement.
{"formula": "V4Mo2Cr3", "space_group": "P-3m1", "property": "Bader charges", "method": {"name": "r²SCAN, with Bader's analysis of the density", "program": "our DFT code", "known_error": "In our tests on over 100 crystals, our DFT code's and VASP's mean charges of an element differed by 0.01 e in the median, and by about 0.3 e at most, in perchlorates, where our DFT code's match a calculation with all the electrons."}, "notes": ["Sites are numbered by element in the order of the structure's list, and are given only where an element's atoms differ by 0.05 e or more.", "A Bader charge is not an oxidation state: in a salt it's usually smaller, and in an alloy it also counts how the atoms share the space.", "Our own script averages the atoms' charges, and gives any maximum of the density on a bond between two like atoms of a non-metal or metalloid to those atoms.", "Electrons between the atoms, as in an electride, count as an atom's unless the density has a maximum there.", "The remaining notes are on the crystal's structure and ground state.", "r²SCAN puts the magnetic metals Cr, Fe and Co too low in energy beside many of their compounds, so one that has been made can seem unstable, most of all where that element is among its competing phases.", "r²SCAN can give a metal moments that are too large, or that the real one lacks, and can choose the wrong order."], "structure": {"cell": {"a": 4.196, "c": 7.944}, "sites": [["V", "2c", 0, 0, 0.3321], ["V", "2d", "1/3", "2/3", 0.1096], ["Mo", "2d", "1/3", "2/3", 0.777], ["Cr", "1a", 0, 0, 0], ["Cr", "2d", "1/3", "2/3", 0.4491]], "relaxed_in": "r²SCAN", "starting_structure": "a calculated one from the Alexandria database"}, "values": {"mean_charges_e": {"V": 0.54, "Mo": -0.85, "Cr": -0.16}, "charges_of_unlike_sites_e": {"V1": 0.52, "V2": 0.57, "Cr1": -0.22, "Cr2": -0.13}, "mean_basin_volumes_Å3": {"V": 11.2, "Mo": 18.2, "Cr": 13.3}}, "ground_state": {"method": "r²SCAN", "program": "our DFT code", "energy_above_hull_meV_per_atom": 65, "magnetic_order": "ferrimagnetic"}, "run_times": {"this_property": ["Our DFT code, r²SCAN single point with Bader charges (9 atoms, 1,176 k-points, spin-polarised): 81 s on 16 vCPUs (AMD EPYC)."]}}